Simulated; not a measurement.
{"formula": "MoNi3Pt3", "space_group": "P6_3/m", "property": "optical response and colour of a metal", "method": {"name": "r²SCAN", "program": "dft", "known_error": "In our tests on 21 metals, its reflectance near 633 nm missed the measured one by 4 percentage points in the median, but by 19 to 28 in copper, TiN and AuAl₂, and in an earlier test by 38 in VN."}, "notes": ["The spectrum is that of independent particles, without local fields or spin–orbit coupling. The free electrons' damping isn't calculated, but taken as 0.1 eV. The transitions between bands are smeared by 0.1 eV, and their lifetimes, which would smooth peaks and dips, are left out.", "A reflectance is a flat surface's at normal incidence, and the colour is that of its mirror reflection in daylight. They and ε are means over polarisations. The film is free-standing and has that mean ε, and the sunlight is AM1.5G. The sphere is far smaller than the wavelength, and a value for a range is a mean over photon energy.", "The lowest plasmon is taken as the first energy at which ε₁ rises through zero with an ε₂ under 2, or under 5 if that zero is sharp."], "structure": {"cell": {"a": 7.057, "c": 4.316}, "sites": [["Mo", "2c", "1/3", "2/3", 0.25], ["Ni", "6h", 0.4878, 0.1065, 0.25], ["Pt", "6h", 0.052, 0.7961, 0.25]], "relaxed_in": "r²SCAN", "starting_structure": "a calculated one from the Alexandria database"}, "values": {"unscreened_plasma_energy_of_free_electrons_eV": 2.57, "least_unscreened_plasma_energy_over_polarisations_eV": 2.47, "polarisation_of_plasmon_and_onset": "along c", "lowest_plasmon_eV": null, "interband_onset_eV": null, "reflectance_percent": {"450 nm": 64, "550 nm": 66, "633 nm": 68, "650 nm": 68}, "permittivity_at_633_nm": {"ε1": -11, "ε2": 38}, "interband_ε2": {"0.5 eV": 115, "0.75 eV": 112, "1 eV": 77, "1.25 eV": 62, "1.5 eV": 48, "2 eV": 37, "3 eV": 20, "5 eV": 8.1}, "plasmonic_quality_−ε1/ε2_at_633_nm": 0.29, "colour_CIELAB": {"L*": 85, "a*": 1, "b*": 2, "C*": 2}, "sunlight_absorbed_by_an_opaque_piece_percent": 31, "daylight_through_a_10_nm_film_percent": 13, "width_of_hyperbolic_range_eV": 0.0, "absorption_of_a_small_sphere_in_water_um2_per_um3": {"400 to 700 nm": 9.5, "700 to 1350 nm": 2.7}, "mean_interband_ε2_from_800_to_2500_nm": 83}, "ground_state": {"method": "r²SCAN", "program": "dft", "energy_above_hull_meV_per_atom": 118, "magnetic_order": "none"}, "notes_on_the_results": {"notes": ["The free electrons' plasma energy is 2.57 eV (2.5 across c and 2.8 along c). The plasmon is given for light polarised along c, where the crystal conducts best. That polarisation's ε₁ first rises through zero at 0.22 eV, but with an ε₂ of 229 that is too damped to count as a plasmon. That polarisation has no plasmon up to 24 eV.", "For light polarised along c, the ε₂ of the transitions between bands is already over 1 at 0.3 eV, the lowest energy that is looked at, so no onset is given.", "At 633 nm, depending on the polarisation, it reflects 67% across c and 72% along c, a contrast of 6 points by the unrounded values.", "The absorption of a small sphere of it in water has no strong, clear peak between 0.5 and 5 eV, but rises to 64 μm² per μm³ by 5 eV. The sphere's plasmon needs ε₁ near −3.5 and a small ε₂.", "From 0.73 eV to 1.15 eV, ε₁ is negative for one polarisation and positive for another. But to count as hyperbolic it has to be larger in size than ε₂ in both, and no such range is 0.05 eV wide. Within that stretch it comes nearest at 0.84 eV, where ε is 15 + 100i across c and −20 + 119i along c."]}, "run_times": {"this_property": ["r²SCAN single point with independent-particle optics (14 atoms, 360 k-points, 252 bands, k·p interpolation between the k-points): 4.4 min on 4 vCPUs (Intel Xeon)."]}}